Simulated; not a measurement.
{"title": "Diffusion of Be through ZrC, by C vacancies", "series": ["Be in conducting carbides, on a non-metal's site", "Guests in ZrC, on the C site"], "method": "Plane-wave PAW DFT in our DFT code, in a neutral periodic cell of the ideal crystal, of fixed size, at 0 K, with no zero-point energy or spin–orbit coupling. The learned potential PET-OMat-S 1.0 proposed starting structures, and gives none of the values. r²SCAN relaxed them with quicker settings: a 2×2×2 k-mesh, a smearing of 0.2 eV, coarser grids, larger cores for a host's late metals, and plane waves that fade out around 390 eV. r²SCAN's energies are single points at those structures, on a 5×5×5 mesh (interpolated from a coarser one) with that cutoff at 390 eV and a search for lower electronic and magnetic states, and are extrapolated from a smearing of 0.1 eV to none. PBEsol, RPBE and optB86b-vdW gave single points on the coarse mesh, with spin only where r²SCAN has moments and with those structures stretched to each one's own lattice, and take r²SCAN's correction for the mesh.", "search": "The potential found 20 forms and tried 79 paths between them. r²SCAN then made 16 relaxations, screened the saddles that could matter by single points, and made 2 climbing-image elastic bands, from bent starts. No saddle's vibrations were calculated. The search allows one vacancy, within 6.0 Å of the guest, and at most one host atom on a wrong site, so it leaves out clusters of vacancies. This is diffusion through the perfect lattice, while in a real film grain boundaries are often much faster.", "definitions": "The migration barrier is the highest saddle of the lowest path found on which the guest can travel without end, over the defect's lowest form. The pair has to travel as a whole, so the vacancy must also get round the guest, or leave it and come back. A binding energy is positive where the two attract. The activation energies are the highest saddle over the lone guest on its site, with and without the cost of making the vacancy, and hold at low temperature while few guests are paired. But where a vacancy costs less than the binding energy, most guests on these sites are paired in equilibrium, so the one with equilibrium vacancies counts from the pair, and equals the migration barrier. Clusters aren't allowed for. A guest that prefers another sort of site has to pay that difference too. A removed host atom goes to a reservoir at either of two limits. Each is where the host meets that pure element (hexagonal close-packed Zr; diamond) or, if that comes first, where the other element's vacancies cost nothing. Each method has its own limits, which are named as in r²SCAN. These are outer bounds, which ignore antisites, the host's other compounds and any that the guest would form. A relaxation volume is by how much the defect would swell a free crystal, and directions are on the conventional cell's three axes.", "known_errors": "Against measurements, the main method's activation energies with equilibrium vacancies, taken at a pure element's chemical potential or midway between the two and not at these records' narrower limits, were 51% off on average (2.25 eV, and at worst 101% too high, for Mo in MoSi₂) for 10 cases in TiC, ZrC, NbC, NiAl, MoSi₂, TiSi₂, CoSi₂ and TiN, and 9 were too high. That misses our mark for the values. The other functionals erred alike. The cell's size and the search's limits explain a part. The rest, which wasn't tested, is probably that real samples are off stoichiometry, and diffuse by clusters of defects or along boundaries. So diffusion in a real film may be many decades faster. The barrier wasn't checked apart from the other terms. In tests, a final mesh 1.6 times as dense moved 9 barriers by 0.01 eV on average (0.4% of their size, and 0.03 eV at most), and 21 vacancies' formation energies by 0.03 eV on average (1.4% of their size, and 0.13 eV at most). Cells of twice the size moved 14 barriers by 0.09 eV on average (3.0% of their size, and 0.39 eV at most), and 12 vacancies' formation energies by 0.07 eV on average (2.3% of their size, and 0.29 eV at most). VASP in our DFT code's place moved 7 barriers by 0.01 eV on average (0.3% of their size, and 0.02 eV at most), and 4 vacancies' formation energies by 0.01 eV on average (0.3% of their size, and 0.02 eV at most). The search can miss a lower path or form. Of 53 routes that a test searched again, twice as hard and with other potentials, 4 ended with a saddle or a resting form over 0.1 eV lower, and 2 with one that much higher, by up to 23% of the barrier. Binding energies are less sure in proportion. The denser mesh moved 7 of them by 0.03 eV on average (9% of their size, and 0.06 eV at most), and the larger cells moved 10 by 0.04 eV (10%, and 0.14 eV at most).", "host": {"name": "ZrC", "structure": "rock salt", "space_group": "Fm-3m (225)", "r²SCAN lattice constants, Å": [4.712, 4.712, 4.712], "r²SCAN bulk modulus, GPa": 230, "supercell": "128 sites, at least 13.33 Å from their images", "formation energy, eV per atom": {"r²SCAN": -1.06, "PBEsol": -0.93, "RPBE": -0.92, "optB86b-vdW": -0.99}, "r²SCAN mean Bader charges, e": {"Zr": 2.0, "C": -2.0}, "r²SCAN chemical potentials, in eV from the pure elements'": {"Zr-rich (where C vacancies cost nothing)": {"Zr": -0.98, "C": -1.14}, "C-rich": {"Zr": -2.13, "C": 0.0}}}, "values": {"migration barrier, eV": {"r²SCAN": 2.23, "PBEsol": 2.29, "RPBE": 2.04, "optB86b-vdW": 2.31}, "vacancy's formation energy, eV": {"against pure C": {"r²SCAN": 1.14, "PBEsol": 0.97, "RPBE": 0.88, "optB86b-vdW": 1.19}, "Zr-rich (where C vacancies cost nothing)": {"r²SCAN": 0.0, "PBEsol": 0.0, "RPBE": 0.0, "optB86b-vdW": 0.0}, "C-rich": {"r²SCAN": 1.14, "PBEsol": 0.97, "RPBE": 0.88, "optB86b-vdW": 1.19}}, "activation energy with equilibrium vacancies, eV": {"Zr-rich (where C vacancies cost nothing)": {"r²SCAN": 2.23, "PBEsol": 2.29, "RPBE": 2.04, "optB86b-vdW": 2.31}, "C-rich": {"r²SCAN": 3.3, "PBEsol": 3.19, "RPBE": 2.86, "optB86b-vdW": 3.42}}, "binding energy of the lowest pair, eV": {"r²SCAN": 0.07, "PBEsol": 0.07, "RPBE": 0.06, "optB86b-vdW": 0.07}, "activation energy at a fixed concentration of vacancies, eV": {"r²SCAN": 2.16, "PBEsol": 2.22, "RPBE": 1.98, "optB86b-vdW": 2.24}, "r²SCAN binding energy of a pair 5.77 Å apart, eV": 0.07, "the path's highest hop that moves the guest": {"in which": "the guest moves 2.03 Å", "its top over the lowest pair, eV": {"r²SCAN": 1.26, "PBEsol": 1.32, "RPBE": 1.25, "optB86b-vdW": 1.36}}, "directions": "That barrier is for travel in all three dimensions.", "agreement": "r²SCAN, PBEsol, RPBE and optB86b-vdW put the migration barrier from 2.04 to 2.31 eV, a spread of 12% of r²SCAN's value."}, "rates": {"about": "Each is log₁₀ of a rate in s⁻¹, as ν exp(−E/kT) with that functional's energy. ν is 14 THz, the frequency in a sine-shaped well of the limiting hop's r²SCAN height, length and mass. That leaves out the entropy and the number of equivalent hops, which can add two or more decades, and an error of 0.1 eV is 0.75 decades at 400 °C.", "one pair's passages over the highest saddle": {"100 °C": {"r²SCAN": -16.9, "PBEsol": -17.7, "RPBE": -14.5, "optB86b-vdW": -18.0}, "400 °C": {"r²SCAN": -3.5, "PBEsol": -4.0, "RPBE": -2.2, "optB86b-vdW": -4.1}, "800 °C": {"r²SCAN": 2.7, "PBEsol": 2.4, "RPBE": 3.5, "optB86b-vdW": 2.3}}}, "the lowest form, in r²SCAN": {"form": "The guest is on a site of C, 0.01 Å from its centre. Empty site: C (5.8 Å from the guest).", "guest's nearest atoms' distances, Å": {"Zr": [2.49, 2.49, 2.49, 2.49, 2.49, 2.49]}, "guest's moment, μB": 0.0, "relaxation volume, Å³": 7.5, "atoms around the guest (x y z from it, Å)": "Zr 0.01 0.00 2.49; Zr -0.01 2.49 -0.02; Zr 2.49 -0.01 -0.02; Zr -2.49 0.00 -0.01; Zr 0.00 -2.49 -0.01; Zr 0.00 0.00 -2.49; C -2.36 0.00 2.35; C 2.36 2.36 0.02; C 0.00 -2.37 2.35; C -2.36 -2.36 -0.01; C -2.36 2.36 -0.01; C 0.01 2.36 2.37; C 2.36 0.01 2.37; C -2.36 0.00 -2.37; C 2.36 -2.37 -0.01; C 0.00 2.36 -2.37; C 0.00 -2.36 -2.37; C 2.36 0.00 -2.37"}, "the highest saddle, in r²SCAN": {"on a hop in which": "an atom of C moves 2.16 Å", "that atom's nearest atoms' distances, Å": {"Be": [1.75], "Zr": [2.1, 2.16]}, "guest's nearest atoms' distances, Å": {"C": [1.75]}, "guest's Bader charge, e": -0.01, "guest's Bader volume, Å³": 10.2, "guest's moment, μB": 0.0, "relaxation volume, Å³": 13.6, "atoms around the guest (x y z from it, Å)": "C -1.16 1.21 0.50; Zr 0.49 2.33 -0.17; Zr -2.34 -0.50 -0.04; Zr 0.20 -0.38 2.42; Zr 0.26 -0.30 -2.53; Zr 2.69 -0.28 -0.04; Zr 0.23 -2.74 -0.05; C 0.27 2.08 -2.40; C -2.12 -0.31 -2.39; C -2.17 -0.38 2.40; C 2.68 2.08 -0.03; C -2.13 -2.72 -0.04; C 2.57 -0.28 2.30"}, "path": {"about": "Energies here are r²SCAN's with the quicker settings, over form A, which is the lowest with the final ones. These hops can be repeated without end, and each round advances the guest by 1.67 Å along [1 -1 0] on average.", "forms": {"A": {"energy, eV": 0.0, "form": "The guest is on a site of C, 0.01 Å from its centre. Empty site: C (5.8 Å from the guest)."}, "B": {"energy, eV": 0.05, "form": "The guest is on a site of C, 0.06 Å from its centre. Empty site: C (3.3 Å from the guest)."}, "C": {"energy, eV": 1.41, "form": "The guest is on a site of C, 0.26 Å from its centre. Empty or shared sites: C (3.1 Å from the guest), C (3.1 Å from the guest). An atom of C (1.7 Å from the guest) lies off the sites, 1.51 Å from an atom of C."}, "D": {"energy, eV": 0.31, "form": "The guest lies off the sites, 2.0 Å from the nearest. Empty sites: C (2.1 Å from the guest), C (2.1 Å from the guest)."}}, "hops": [{"from": "B", "to": "C", "in which": "an atom of C moves 2.16 Å", "top, eV": 2.27}, {"from": "C", "to": "B", "in which": "an atom of C moves 2.16 Å", "top, eV": 2.27}, {"from": "B", "to": "D", "in which": "the guest moves 2.03 Å", "top, eV": 1.29}, {"from": "D", "to": "B", "in which": "the guest moves 2.03 Å", "top, eV": 1.29}]}, "run_times": ["r²SCAN relaxation of the perfect supercell, in our DFT code (128 atoms): 56 s on 16 vCPUs (AMD EPYC).", "r²SCAN single points at the full cutoff, on the fine mesh with a search for lower electronic states, and on the coarse mesh, in our DFT code, 2 runs (127 to 128 atoms): 650 to 667 s each on 16 vCPUs (AMD EPYC).", "single points in PBEsol, RPBE, optB86b-vdW, in our DFT code, 2 runs (127 to 128 atoms): 83 to 88 s each on 8 vCPUs (AMD EPYC).", "relaxations of a reference crystal or molecule in each functional, in our DFT code, 8 runs (2 to 8 atoms): 4 to 13 s each on 8 vCPUs (AMD EPYC).", "a search for forms and paths with the learned potential PET-OMat-S 1.0, which only proposes structures (127 atoms): 884 s on 8 vCPUs (AMD EPYC).", "a stretch of the search for the lowest path, which is many r²SCAN relaxations and elastic bands, in our DFT code (127 atoms): 82 s on one H100.", "r²SCAN single points at the full cutoff, on the fine mesh with a search for lower electronic states, and on the coarse mesh, in our DFT code, 5 runs (127 to 128 atoms): 27 to 32 s each on one H100.", "single points in PBEsol, RPBE, optB86b-vdW, in our DFT code, 2 runs (127 to 128 atoms): 9 to 23 s each on one H100.", "a search for single sites' forms with the learned potential PET-OMat-S 1.0, which only proposes structures, 2 runs (127 to 128 atoms): 40 to 507 s each on 4 vCPUs (AMD EPYC, Intel Xeon).", "r²SCAN relaxations of one site, in our DFT code, 2 runs (127 to 128 atoms): 49 to 118 s each on 8 vCPUs (AMD EPYC, AMD EPYC 9755)."]}